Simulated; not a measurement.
{"formula": "ScFe2", "space_group": "P6_3/mmc", "property": "relaxed structure and ground state", "method": {"name": "PBE0", "program": "dft", "in_general": "The crystal is relaxed with density functional theory in a plane-wave PAW code, using PBE0, a hybrid functional with a quarter of exact exchange, with spin. DFT starts from a learned potential's guess (PET-MAD or PET-OMat) where that lies near the starting structure, and from the starting structure too where the guess goes far. A few collinear magnetic orders are tried wherever a moment survives, and the relaxation keeps the starting symmetry unless such an order lowers it. All this is at 0 K, for perfectly ordered crystals, without zero-point energy, spin–orbit coupling, a Hubbard U or long-range dispersion forces. Here r²SCAN relaxes each crystal first and searches its magnetic orders. PBE0 then relaxes it again on a coarser k-mesh, and its energy is corrected to the usual mesh by the change that r²SCAN shows between the two. In HSE06, where we tested it, that leaves an error of about 2 meV per atom in an insulator, and up to 20 in a metal. Where both functionals give a crystal no moments and a gap of over 0.15 eV, and r²SCAN shows that the coarser mesh displaces its structure, that is corrected in the same way.", "caveats": ["In a magnetic alloy or element, PBE0 has several states of the d orbitals, and one of lower symmetry may lie below this one. In our tests in HSE06 one did in four of eight such metals, by 0.04 to 0.21 eV per atom. Opposed spins can themselves lower the symmetry and reach such a state, so the difference between the two orders may be off by as much."]}, "notes": ["In a magnetic alloy or element, PBE0 has several states of the d orbitals, and one of lower symmetry may lie below this one. In our tests in HSE06 one did in four of eight such metals, by 0.04 to 0.21 eV per atom. Opposed spins can themselves lower the symmetry and reach such a state, so the difference between the two orders may be off by as much.", "PBE0 began from r²SCAN's result, and ran on a coarser k-mesh. Its energy is corrected to the usual mesh by the change that r²SCAN shows between the two, which in a metal leaves it uncertain by 5 to 20 meV per atom."], "structure": {"cell": {"a": 5.128, "c": 8.206}, "sites": [["Sc", "4f", "1/3", "2/3", 0.0621], ["Fe", "2a", 0, 0, 0], ["Fe", "6h", 0.8356, 0.6712, 0.25]], "relaxed_in": "PBE0", "starting_structure": "a calculated one from the Materials Project", "before_relaxation": {"space_group": "P6_3/mmc", "cell": {"a": 4.988, "c": 8.138}, "sites": [["Sc", "4f", "1/3", "2/3", 0.0633], ["Fe", "2a", 0, 0, 0], ["Fe", "6h", 0.8331, 0.6662, 0.25]]}}, "values": {"volume_Å3_per_atom": 15.58, "density_g_per_cm3": 5.57, "formation_energy_eV_per_atom": -0.072, "band_gap_eV": 0.0, "magnetic_order": "ferrimagnetic", "net_spin_moment_μB_per_formula_unit": 3.94, "largest_atomic_spin_moment_μB": 2.98}, "notes_on_the_results": {"notes": ["Relaxed ScFe₂: space group P6_3/mmc, 12 atoms in the primitive cell, 15.58 Å³ per atom, 5.57 g/cm³", "Neighbours: Sc has 12 Fe (3 at 2.97, 6 at 2.99 and 3 at 3.00 Å) and 4 Sc (1 at 3.08 and 3 at 3.13 Å). Fe1 has 6 Fe at 2.52 Å and 6 Sc at 3.00 Å [icosahedron]. Fe2 has 6 Fe (2 at 2.52, 2 at 2.53 and 2 at 2.60 Å) and 6 Sc (2 at 2.97 and 4 at 2.99 Å) [icosahedron].", "Formation energy: −0.072 eV per atom, from hcp Sc (space group P6_3/mmc, ferromagnetic in the lowest state that our search found in PBE0, unlike the real metal) and ferromagnetic bcc Fe (space group Im-3m).", "Magnetism: ferrimagnetic, with a net moment of 3.94 μB per formula unit (μ₀M = 0.984 T). The moments within atomic spheres, whose radii are about 0.4 of each atom's shortest bond and so grow with it, are Sc −0.84, Fe1 2.85, Fe2 2.98 μB. r²SCAN searched the magnetic orders from 12 collinear starts, and its best whose large Fe spins aren't parallel was then relaxed in PBE0 too. In PBE0 that lies 87 meV per Fe above the ferrimagnet that is given here, give or take 30 on these k-meshes. In r²SCAN itself, the best order whose large Fe spins aren't parallel lies 102 meV per Fe above the state whose large Fe spins are parallel.", "r²SCAN had relaxed the crystal to 14.61 Å³ per atom.", "Band gap (PBE0): none, so it is a metal."]}, "run_times": {"this_calculation": ["r²SCAN single point, 3 runs (12 atoms, spin-polarised): from 24 s (75 k-points) to 80 s (245 k-points, light settings) on 4 vCPUs (AMD EPYC), summing to 2.2 min.", "r²SCAN relaxation, 3 runs (spin-polarised): from 18 s (12 atoms, 320 k-points, 6 steps) to 40 s (24 atoms, 128 k-points, 7 steps) on 16 vCPUs (AMD EPYC), summing to 91 s.", "r²SCAN single point, 5 runs (12 atoms): from 10 s (108 k-points, spin-polarised) to 45 s (245 k-points, spin-polarised, light settings) on 4 vCPUs, summing to 2.2 min.", "r²SCAN single point, 12 runs (spin-polarised): from 13 s (12 atoms, 245 k-points, light settings) to 64 s (24 atoms, 250 k-points) on 16 vCPUs, summing to 6.7 min.", "PBE0 single point, 2 runs (12 atoms, 108 k-points, spin-polarised): 7.0 to 14 min each on 16 vCPUs.", "PBE0 single point, 2 runs (24 atoms, 54 k-points, spin-polarised): 21 to 37 min each on 32 vCPUs (AMD EPYC).", "PBE0 relaxation (12 atoms, 108 k-points, spin-polarised, 6 steps): 15 min on 16 vCPUs (AMD EPYC).", "PBE0 relaxation (24 atoms, 54 k-points, spin-polarised, 5 steps): 63 min on 32 vCPUs (Intel Xeon).", "Together these used 77 vCPU-hours."]}}